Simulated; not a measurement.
{"material": "amorphous La₁O₁.₀₉N₀.₂₇ on GaN", "family": "amorphous insulators on GaN and silicon carbide", "design": {"channel": "GaN", "host": "La", "guest": null, "share": 0.3, "nitrogen": 0.2}, "what": "one periodic stack of partly crystallised La₁O₁.₀₉N₀.₂₇ and GaN(0001), with two interfaces", "formula": "Ga120La41H18N133O51", "method": "Quenched from the melt with the learned potential PET-MAD, and partly relaxed in r²SCAN with the channel's inner planes held. The barriers use this stack's line-up, HSE06 edges for the channel, and dielectric-dependent PBE0 edges for the vibrating glass. The channel is two mirrored halves, whose backs are capped with hydrogen and face each other across a gap.", "check_against_measurements": {"summary": "Barriers for holes were compared with 18 photoemission values from three groups, mostly of simple oxides on GaN. A change of insulator within one group's values was 0.63 eV off, against 1.03 eV for predicting no change, but among the metal oxides alone it was hardly better than predicting no change. Barriers for electrons failed the same check (1.6 eV off, no better than no change), and oxynitrides, the interface's own dipole and the other properties are unchecked.", "properties": {"barrier for holes": {"bar": "missed, with an error in a change of 0.63 eV, where 0.5 was allowed and predicting no change gives 1.03", "least_change_taken_as_resolved": "0.65 eV"}}, "failed": {"barrier for electrons": "an error in a change of 1.63 eV, against a bar of 0.50 and 1.60 for predicting no change"}}, "known_limit": "Against 12 measured cases on GaN and SiC, ten of this method's conduction edges were within about 0.8 eV, as often high as low. MgO's was about 3 eV too low, and that of an oxide of Al and Ti 1.5 eV too high. So a change in the barrier for electrons between insulators was no better than predicting none.", "caveats": ["By our own rule, a cell is partly crystallised if its cations' strongest Bragg peak is over half a perfect crystal's. Glassy ones have 0.15 to 0.4 of it, and some lie between.", "The hybrid's gaps of these glasses can miss those of real films by about 2 eV either way. Silica's is 9.9 eV against a measured 8.9 (Afanas'ev and Stesmans, 2000), and MgO's barriers on GaN are 2.3 eV for holes and 0.1 for electrons, against a measured 1.2 and 2.8 (Supardan and colleagues, 2019)."], "against_photoemission": "This very pair wasn't compared. In the check's La₂O₃ on GaN, the barrier for holes is 0.97 eV below one group's measured value. Nitrogen moves the valence edge, and this design may miss by another amount.", "quench_ps": 13.8, "partly_crystallised": true, "strongest_bragg_peak_of_the_cations": 0.677, "barriers_ev": {"electrons": 0.18, "holes": -0.127}, "r2scan_gap_at_one_k_point_ev": 1.622, "largest_force_left_ev_angstrom": 0.488, "structure_from_learned_potential": {"lattice_angstrom": [[9.567, 5.524, 0.0], [-9.567, 5.524, 0.0], [0.0, 0.0, 50.103]], "sites_fractional": [["Ga", 0.0018, 0.4945, 0.5664], ["Ga", 0.1734, 0.8343, 0.5646], ["Ga", 0.9991, 0.0082, 0.5607], ["Ga", 0.1731, 0.3391, 0.5618], ["Ga", 0.3573, 0.6745, 0.5599], ["Ga", 0.3325, 0.1693, 0.5586], ["Ga", 0.5117, 0.5053, 0.5611], ["Ga", 0.6439, 0.8205, 0.5592], ["Ga", 0.4999, 0.0019, 0.552], ["Ga", 0.6664, 0.3387, 0.5519], ["Ga", 0.84, 0.6851, 0.5608], ["Ga", 0.8191, 0.1544, 0.5633], ["N", 0.173, 0.6629, 0.5508], ["N", 0.3318, 0.0007, 0.547], ["N", 0.1675, 0.1718, 0.5471], ["N", 0.3409, 0.4996, 0.5474], ["N", 0.4997, 0.8412, 0.5421], ["N", 0.499, 0.3347, 0.5453], ["N", 0.6702, 0.6698, 0.5464], ["N", 0.8224, 0.9914, 0.5481], ["N", 0.6672, 0.1712, 0.546], ["N", 0.8381, 0.5072, 0.5499], ["N", 0.0115, 0.843, 0.5483], ["N", 0.9951, 0.3263, 0.5502], ["Ga", 0.1679, 0.6663, 0.5103], ["Ga", 0.3303, 0.999, 0.5075], ["Ga", 0.1657, 0.1677, 0.5083], ["Ga", 0.3339, 0.4992, 0.5086], ["Ga", 0.4999, 0.8323, 0.505], ["Ga", 0.4977, 0.3339, 0.5068], ["Ga", 0.667, 0.6668, 0.508], ["Ga", 0.8318, 0.9985, 0.509], ["Ga", 0.6689, 0.1668, 0.5063], ["Ga", 0.838, 0.5044, 0.5084], ["Ga", 0.0026, 0.8357, 0.5091], ["Ga", 0.9997, 0.3326, 0.5101], ["N", 0.0, 0.5, 0.4954], ["N", 0.1667, 0.8333, 0.4954], ["N", 0.0, 0.0, 0.4954], ["N", 0.1667, 0.3333, 0.4954], ["N", 0.3333, 0.6667, 0.4954], ["N", 0.3333, 0.1667, 0.4954], ["N", 0.5, 0.5, 0.4954], ["N", 0.6667, 0.8333, 0.4954], ["N", 0.5, 0.0, 0.4954], ["N", 0.6667, 0.3333, 0.4954], ["N", 0.8333, 0.6667, 0.4954], ["N", 0.8333, 0.1667, 0.4954], ["Ga", 0.0, 0.5, 0.4563], ["Ga", 0.1667, 0.8333, 0.4563], ["Ga", 0.0, 0.0, 0.4563], ["Ga", 0.1667, 0.3333, 0.4563], ["Ga", 0.3333, 0.6667, 0.4563], ["Ga", 0.3333, 0.1667, 0.4563], ["Ga", 0.5, 0.5, 0.4563], ["Ga", 0.6667, 0.8333, 0.4563], ["Ga", 0.5, 0.0, 0.4563], ["Ga", 0.6667, 0.3333, 0.4563], ["Ga", 0.8333, 0.6667, 0.4563], ["Ga", 0.8333, 0.1667, 0.4563], ["N", 0.1667, 0.6667, 0.4435], ["N", 0.3333, 1.0, 0.4435], ["N", 0.1667, 0.1667, 0.4435], ["N", 0.3333, 0.5, 0.4435], ["N", 0.5, 0.8333, 0.4435], ["N", 0.5, 0.3333, 0.4435], ["N", 0.6667, 0.6667, 0.4435], ["N", 0.8333, 1.0, 0.4435], ["N", 0.6667, 0.1667, 0.4435], ["N", 0.8333, 0.5, 0.4435], ["N", 0.0, 0.8333, 0.4435], ["N", 1.0, 0.3333, 0.4435], ["Ga", 0.1667, 0.6667, 0.4045], ["Ga", 0.3333, 1.0, 0.4045], ["Ga", 0.1667, 0.1667, 0.4045], ["Ga", 0.3333, 0.5, 0.4045], ["Ga", 0.5, 0.8333, 0.4045], ["Ga", 0.5, 0.3333, 0.4045], ["Ga", 0.6667, 0.6667, 0.4045], ["Ga", 0.8333, 1.0, 0.4045], ["Ga", 0.6667, 0.1667, 0.4045], ["Ga", 0.8333, 0.5, 0.4045], ["Ga", 0.0, 0.8333, 0.4045], ["Ga", 1.0, 0.3333, 0.4045], ["N", 0.0, 0.5, 0.3917], ["N", 0.1667, 0.8333, 0.3917], ["N", 0.0, 0.0, 0.3917], ["N", 0.1667, 0.3333, 0.3917], ["N", 0.3333, 0.6667, 0.3917], ["N", 0.3333, 0.1667, 0.3917], ["N", 0.5, 0.5, 0.3917], ["N", 0.6667, 0.8333, 0.3917], ["N", 0.5, 0.0, 0.3917], ["N", 0.6667, 0.3333, 0.3917], ["N", 0.8333, 0.6667, 0.3917], ["N", 0.8333, 0.1667, 0.3917], ["Ga", 0.0, 0.5, 0.3527], ["Ga", 0.1667, 0.8333, 0.3527], ["Ga", 0.0, 0.0, 0.3527], ["Ga", 0.1667, 0.3333, 0.3527], ["Ga", 0.3333, 0.6667, 0.3527], ["Ga", 0.3333, 0.1667, 0.3527], ["Ga", 0.5, 0.5, 0.3527], ["Ga", 0.6667, 0.8333, 0.3527], ["Ga", 0.5, 0.0, 0.3527], ["Ga", 0.6667, 0.3333, 0.3527], ["Ga", 0.8333, 0.6667, 0.3527], ["Ga", 0.8333, 0.1667, 0.3527], ["N", 0.1667, 0.6667, 0.3399], ["N", 0.3333, 1.0, 0.3399], ["N", 0.1667, 0.1667, 0.3399], ["N", 0.3333, 0.5, 0.3399], ["N", 0.5, 0.8333, 0.3399], ["N", 0.5, 0.3333, 0.3399], ["N", 0.6667, 0.6667, 0.3399], ["N", 0.8333, 1.0, 0.3399], ["N", 0.6667, 0.1667, 0.3399], ["N", 0.8333, 0.5, 0.3399], ["N", 0.0, 0.8333, 0.3399], ["N", 1.0, 0.3333, 0.3399], ["H", 0.3333, 1.0, 0.3195], ["H", 0.1667, 0.1667, 0.3195], ["H", 0.3333, 0.5, 0.3195], ["H", 0.5, 0.8333, 0.3195], ["H", 0.6667, 0.6667, 0.3195], ["H", 0.6667, 0.1667, 0.3195], ["H", 0.8333, 0.5, 0.3195], ["H", 0.0, 0.8333, 0.3195], ["H", 1.0, 0.3333, 0.3195], ["Ga", 0.9987, 0.4967, 0.9983], ["Ga", 0.1648, 0.8282, 0.0001], ["Ga", 0.9826, 0.983, 0.9998], ["Ga", 0.1698, 0.3357, 0.9971], ["Ga", 0.3382, 0.6597, 0.0077], ["Ga", 0.3324, 0.1625, 0.998], ["Ga", 0.5101, 0.5035, 0.9997], ["Ga", 0.69, 0.8306, 0.0009], ["Ga", 0.5016, 0.9872, 0.9991], ["Ga", 0.6662, 0.3344, 0.9977], ["Ga", 0.8364, 0.6883, 0.001], ["Ga", 0.8318, 0.1605, 0.9982], ["N", 0.1698, 0.6621, 0.0123], ["N", 0.3363, 0.9951, 0.0112], ["N", 0.1603, 0.1595, 0.0097], ["N", 0.3379, 0.4935, 0.0139], ["N", 0.5105, 0.8267, 0.0123], ["N", 0.498, 0.3292, 0.0118], ["N", 0.6658, 0.6617, 0.016], ["N", 0.8339, 0.0044, 0.0152], ["N", 0.6647, 0.164, 0.0107], ["N", 0.8344, 0.508, 0.0103], ["N", 0.0093, 0.8354, 0.0152], ["N", 0.9987, 0.331, 0.0115], ["Ga", 0.1647, 0.6659, 0.0523], ["Ga", 0.3338, 0.0001, 0.051], ["Ga", 0.1653, 0.1652, 0.0503], ["Ga", 0.3339, 0.4964, 0.0528], ["Ga", 0.5038, 0.8349, 0.0524], ["Ga", 0.5, 0.3326, 0.0511], ["Ga", 0.6662, 0.6658, 0.0534], ["Ga", 0.834, 0.0015, 0.0529], ["Ga", 0.6673, 0.167, 0.0507], ["Ga", 0.833, 0.5014, 0.0506], ["Ga", 0.0009, 0.8339, 0.053], ["Ga", 0.9997, 0.3324, 0.0508], ["N", 0.0, 0.5, 0.0646], ["N", 0.1667, 0.8333, 0.0646], ["N", 0.0, 0.0, 0.0646], ["N", 0.1667, 0.3333, 0.0646], ["N", 0.3333, 0.6667, 0.0646], ["N", 0.3333, 0.1667, 0.0646], ["N", 0.5, 0.5, 0.0646], ["N", 0.6667, 0.8333, 0.0646], ["N", 0.5, 0.0, 0.0646], ["N", 0.6667, 0.3333, 0.0646], ["N", 0.8333, 0.6667, 0.0646], ["N", 0.8333, 0.1667, 0.0646], ["Ga", 0.0, 0.5, 0.1037], ["Ga", 0.1667, 0.8333, 0.1037], ["Ga", 0.0, 0.0, 0.1037], ["Ga", 0.1667, 0.3333, 0.1037], ["Ga", 0.3333, 0.6667, 0.1037], ["Ga", 0.3333, 0.1667, 0.1037], ["Ga", 0.5, 0.5, 0.1037], ["Ga", 0.6667, 0.8333, 0.1037], ["Ga", 0.5, 0.0, 0.1037], ["Ga", 0.6667, 0.3333, 0.1037], ["Ga", 0.8333, 0.6667, 0.1037], ["Ga", 0.8333, 0.1667, 0.1037], ["N", 0.1667, 0.6667, 0.1165], ["N", 0.3333, 1.0, 0.1165], ["N", 0.1667, 0.1667, 0.1165], ["N", 0.3333, 0.5, 0.1165], ["N", 0.5, 0.8333, 0.1165], ["N", 0.5, 0.3333, 0.1165], ["N", 0.6667, 0.6667, 0.1165], ["N", 0.8333, 1.0, 0.1165], ["N", 0.6667, 0.1667, 0.1165], ["N", 0.8333, 0.5, 0.1165], ["N", 0.0, 0.8333, 0.1165], ["N", 1.0, 0.3333, 0.1165], ["Ga", 0.1667, 0.6667, 0.1555], ["Ga", 0.3333, 1.0, 0.1555], ["Ga", 0.1667, 0.1667, 0.1555], ["Ga", 0.3333, 0.5, 0.1555], ["Ga", 0.5, 0.8333, 0.1555], ["Ga", 0.5, 0.3333, 0.1555], ["Ga", 0.6667, 0.6667, 0.1555], ["Ga", 0.8333, 1.0, 0.1555], ["Ga", 0.6667, 0.1667, 0.1555], ["Ga", 0.8333, 0.5, 0.1555], ["Ga", 0.0, 0.8333, 0.1555], ["Ga", 1.0, 0.3333, 0.1555], ["N", 0.0, 0.5, 0.1683], ["N", 0.1667, 0.8333, 0.1683], ["N", 0.0, 0.0, 0.1683], ["N", 0.1667, 0.3333, 0.1683], ["N", 0.3333, 0.6667, 0.1683], ["N", 0.3333, 0.1667, 0.1683], ["N", 0.5, 0.5, 0.1683], ["N", 0.6667, 0.8333, 0.1683], ["N", 0.5, 0.0, 0.1683], ["N", 0.6667, 0.3333, 0.1683], ["N", 0.8333, 0.6667, 0.1683], ["N", 0.8333, 0.1667, 0.1683], ["Ga", 0.0, 0.5, 0.2073], ["Ga", 0.1667, 0.8333, 0.2073], ["Ga", 0.0, 0.0, 0.2073], ["Ga", 0.1667, 0.3333, 0.2073], ["Ga", 0.3333, 0.6667, 0.2073], ["Ga", 0.3333, 0.1667, 0.2073], ["Ga", 0.5, 0.5, 0.2073], ["Ga", 0.6667, 0.8333, 0.2073], ["Ga", 0.5, 0.0, 0.2073], ["Ga", 0.6667, 0.3333, 0.2073], ["Ga", 0.8333, 0.6667, 0.2073], ["Ga", 0.8333, 0.1667, 0.2073], ["N", 0.1667, 0.6667, 0.2201], ["N", 0.3333, 1.0, 0.2201], ["N", 0.1667, 0.1667, 0.2201], ["N", 0.3333, 0.5, 0.2201], ["N", 0.5, 0.8333, 0.2201], ["N", 0.5, 0.3333, 0.2201], ["N", 0.6667, 0.6667, 0.2201], ["N", 0.8333, 1.0, 0.2201], ["N", 0.6667, 0.1667, 0.2201], ["N", 0.8333, 0.5, 0.2201], ["N", 0.0, 0.8333, 0.2201], ["N", 1.0, 0.3333, 0.2201], ["H", 0.3333, 1.0, 0.2405], ["H", 0.1667, 0.1667, 0.2405], ["H", 0.3333, 0.5, 0.2405], ["H", 0.5, 0.8333, 0.2405], ["H", 0.6667, 0.6667, 0.2405], ["H", 0.6667, 0.1667, 0.2405], ["H", 0.8333, 0.5, 0.2405], ["H", 0.0, 0.8333, 0.2405], ["H", 1.0, 0.3333, 0.2405], ["O", 0.7295, 0.4749, 0.6954], ["La", 0.9043, 0.0671, 0.6901], ["La", 0.3773, 0.383, 0.939], ["O", 0.3036, 0.9442, 0.9197], ["La", 0.3862, 0.3578, 0.6227], ["La", 0.965, 0.6265, 0.8093], ["N", 0.8368, 0.8339, 0.9735], ["La", 0.8956, 0.8083, 0.8699], ["O", 0.7056, 0.2648, 0.8533], ["O", 0.3811, 0.6576, 0.7145], ["O", 0.1664, 0.1873, 0.7031], ["La", 0.5045, 0.2864, 0.6835], ["O", 0.5539, 0.5418, 0.9641], ["O", 0.0762, 0.0602, 0.8459], ["O", 0.2165, 0.4666, 0.8571], ["O", 0.002, 0.0483, 0.5964], ["O", 0.5678, 0.4811, 0.5948], ["O", 0.5848, 0.3115, 0.6396], ["O", 0.1208, 0.5465, 0.9114], ["N", 0.4936, 0.7316, 0.5895], ["La", 0.7829, 0.5012, 0.6156], ["O", 0.9303, 0.2703, 0.8041], ["O", 0.211, 0.005, 0.7462], ["La", 0.9629, 0.8999, 0.7535], ["O", 0.8942, 0.6589, 0.6529], ["N", 0.2086, 0.8495, 0.602], ["O", 0.1996, 0.6358, 0.6668], ["La", 0.6642, 0.4316, 0.8697], ["O", 0.4937, 0.294, 0.7323], ["La", 0.524, 0.1247, 0.9384], ["O", 0.8824, 0.995, 0.6475], ["O", 0.3385, 0.1623, 0.9604], ["La", 0.7322, 0.4564, 0.7455], ["N", 0.1892, 0.6417, 0.7946], ["O", 0.9868, 0.4934, 0.9615], ["O", 0.3921, 0.4186, 0.7894], ["O", 0.7065, 0.6752, 0.7513], ["N", 0.0687, 0.1278, 0.7784], ["La", 0.1969, 0.0313, 0.8059], ["La", 0.2366, 0.4291, 0.6932], ["La", 0.0415, 0.9077, 0.6239], ["O", 0.4396, 0.4151, 0.8865], ["N", 0.7553, 0.1112, 0.5994], ["La", 0.907, 0.0491, 0.8147], ["O", 0.6679, 0.3393, 0.9606], ["O", 0.9817, 0.5589, 0.7267], ["O", 0.4906, 0.9348, 0.9626], ["O", 0.7946, 0.4386, 0.9045], ["O", 0.8267, 0.123, 0.9619], ["O", 0.9402, 0.8654, 0.7013], ["La", 0.667, 0.8946, 0.6195], ["O", 0.3555, 0.1817, 0.5945], ["O", 0.6485, 0.0529, 0.9123], ["La", 0.181, 0.2541, 0.8756], ["O", 0.9917, 0.3115, 0.673], ["La", 0.4253, 0.8271, 0.682], ["La", 0.6145, 0.5934, 0.8015], ["N", 0.7338, 0.468, 0.7947], ["La", 0.4593, 0.07, 0.7492], ["La", 0.43, 0.8456, 0.8066], ["O", 0.463, 0.7103, 0.9168], ["La", 0.7463, 0.6841, 0.6814], ["La", 0.1895, 0.9937, 0.6948], ["La", 0.1246, 0.9695, 0.9367], ["La", 0.9363, 0.2405, 0.7575], ["O", 0.4192, 0.0168, 0.7011], ["O", 0.9434, 0.7767, 0.9111], ["La", 0.9611, 0.5135, 0.6817], ["O", 0.6564, 0.8485, 0.6893], ["N", 0.9884, 0.4807, 0.6045], ["La", 0.9743, 0.2412, 0.6201], ["O", 0.4536, 0.8465, 0.7603], ["O", 0.151, 0.1831, 0.9171], ["La", 0.4822, 0.6383, 0.8724], ["O", 0.9608, 0.2443, 0.8835], ["O", 0.8281, 0.0113, 0.7374], ["N", 0.2021, 0.3884, 0.9611], ["O", 0.4649, 0.8769, 0.6382], ["La", 0.7342, 0.0825, 0.8721], ["O", 0.1998, 0.3669, 0.5992], ["La", 0.6047, 0.8002, 0.7361], ["La", 0.8422, 0.5641, 0.9428], ["La", 0.2786, 0.275, 0.752], ["La", 0.0076, 0.4745, 0.8749], ["La", 0.6804, 0.2298, 0.807], ["O", 0.6718, 0.6293, 0.8503], ["La", 0.6726, 0.8813, 0.9345], ["O", 0.855, 0.7191, 0.5972], ["O", 0.674, 0.998, 0.8229], ["O", 0.4432, 0.4528, 0.6711], ["La", 0.2323, 0.6645, 0.6174], ["La", 0.426, 0.0627, 0.6221], ["O", 0.4502, 0.6543, 0.8235], ["La", 0.223, 0.4609, 0.8105], ["O", 0.9209, 0.6117, 0.8548], ["O", 0.7296, 0.8672, 0.8857], ["N", 0.271, 0.08, 0.6518], ["N", 0.1607, 0.4032, 0.7402], ["La", 0.0005, 0.309, 0.9377], ["N", 0.4218, 0.0576, 0.7975], ["O", 0.1267, 0.7979, 0.9639], ["La", 0.2055, 0.6347, 0.7472], ["N", 0.9655, 0.8376, 0.7999], ["O", 0.711, 0.2349, 0.7573], ["La", 0.2705, 0.7317, 0.9371]]}, "structure_after_r2scan": {"lattice_angstrom": [[9.567, 5.524, 0.0], [-9.567, 5.524, 0.0], [0.0, 0.0, 50.103]], "sites_fractional": [["Ga", 0.9981, 0.493, 0.5657], ["Ga", 0.172, 0.8328, 0.5647], ["Ga", 0.9967, 0.0083, 0.5615], ["Ga", 0.1706, 0.3388, 0.5618], ["Ga", 0.3567, 0.6742, 0.5601], ["Ga", 0.3306, 0.1669, 0.5585], ["Ga", 0.5091, 0.5032, 0.5617], ["Ga", 0.6435, 0.8193, 0.5592], ["Ga", 0.4994, 0.0006, 0.5532], ["Ga", 0.6646, 0.3369, 0.5518], ["Ga", 0.8377, 0.6826, 0.5605], ["Ga", 0.815, 0.1514, 0.5633], ["N", 0.1716, 0.6614, 0.5507], ["N", 0.3311, 0.9991, 0.547], ["N", 0.1653, 0.171, 0.5473], ["N", 0.3397, 0.4993, 0.5476], ["N", 0.4985, 0.8404, 0.5422], ["N", 0.4972, 0.3335, 0.5454], ["N", 0.6676, 0.6672, 0.5464], ["N", 0.8209, 0.9903, 0.5481], ["N", 0.6656, 0.17, 0.5457], ["N", 0.8361, 0.5062, 0.5493], ["N", 0.0094, 0.8429, 0.5486], ["N", 0.9927, 0.3246, 0.55], ["Ga", 0.1679, 0.6661, 0.5104], ["Ga", 0.3309, 0.9989, 0.5078], ["Ga", 0.1652, 0.1676, 0.5086], ["Ga", 0.3339, 0.4992, 0.5088], ["Ga", 0.4999, 0.8327, 0.5052], ["Ga", 0.4975, 0.3339, 0.507], ["Ga", 0.6666, 0.6665, 0.5081], ["Ga", 0.8316, 0.9984, 0.5091], ["Ga", 0.6682, 0.1662, 0.5065], ["Ga", 0.8375, 0.5042, 0.5084], ["Ga", 0.0027, 0.8361, 0.5094], ["Ga", 0.9992, 0.3321, 0.5101], ["N", 0.0, 0.5, 0.4954], ["N", 0.1667, 0.8333, 0.4954], ["N", 0.0, 0.0, 0.4954], ["N", 0.1667, 0.3333, 0.4954], ["N", 0.3333, 0.6667, 0.4954], ["N", 0.3333, 0.1667, 0.4954], ["N", 0.5, 0.5, 0.4954], ["N", 0.6667, 0.8333, 0.4954], ["N", 0.5, 0.0, 0.4954], ["N", 0.6667, 0.3333, 0.4954], ["N", 0.8333, 0.6667, 0.4954], ["N", 0.8333, 0.1667, 0.4954], ["Ga", 0.0, 0.5, 0.4563], ["Ga", 0.1667, 0.8333, 0.4563], ["Ga", 0.0, 0.0, 0.4563], ["Ga", 0.1667, 0.3333, 0.4563], ["Ga", 0.3333, 0.6667, 0.4563], ["Ga", 0.3333, 0.1667, 0.4563], ["Ga", 0.5, 0.5, 0.4563], ["Ga", 0.6667, 0.8333, 0.4563], ["Ga", 0.5, 0.0, 0.4563], ["Ga", 0.6667, 0.3333, 0.4563], ["Ga", 0.8333, 0.6667, 0.4563], ["Ga", 0.8333, 0.1667, 0.4563], ["N", 0.1667, 0.6667, 0.4435], ["N", 0.3333, 1.0, 0.4435], ["N", 0.1667, 0.1667, 0.4435], ["N", 0.3333, 0.5, 0.4435], ["N", 0.5, 0.8333, 0.4435], ["N", 0.5, 0.3333, 0.4435], ["N", 0.6667, 0.6667, 0.4435], ["N", 0.8333, 1.0, 0.4435], ["N", 0.6667, 0.1667, 0.4435], ["N", 0.8333, 0.5, 0.4435], ["N", 0.0, 0.8333, 0.4435], ["N", 1.0, 0.3333, 0.4435], ["Ga", 0.1667, 0.6667, 0.4045], ["Ga", 0.3333, 1.0, 0.4045], ["Ga", 0.1667, 0.1667, 0.4045], ["Ga", 0.3333, 0.5, 0.4045], ["Ga", 0.5, 0.8333, 0.4045], ["Ga", 0.5, 0.3333, 0.4045], ["Ga", 0.6667, 0.6667, 0.4045], ["Ga", 0.8333, 1.0, 0.4045], ["Ga", 0.6667, 0.1667, 0.4045], ["Ga", 0.8333, 0.5, 0.4045], ["Ga", 0.0, 0.8333, 0.4045], ["Ga", 1.0, 0.3333, 0.4045], ["N", 0.0, 0.5, 0.3917], ["N", 0.1667, 0.8333, 0.3917], ["N", 0.0, 0.0, 0.3917], ["N", 0.1667, 0.3333, 0.3917], ["N", 0.3333, 0.6667, 0.3917], ["N", 0.3333, 0.1667, 0.3917], ["N", 0.5, 0.5, 0.3917], ["N", 0.6667, 0.8333, 0.3917], ["N", 0.5, 0.0, 0.3917], ["N", 0.6667, 0.3333, 0.3917], ["N", 0.8333, 0.6667, 0.3917], ["N", 0.8333, 0.1667, 0.3917], ["Ga", 0.0, 0.5, 0.3527], ["Ga", 0.1667, 0.8333, 0.3527], ["Ga", 0.0, 0.0, 0.3527], ["Ga", 0.1667, 0.3333, 0.3527], ["Ga", 0.3333, 0.6667, 0.3527], ["Ga", 0.3333, 0.1667, 0.3527], ["Ga", 0.5, 0.5, 0.3527], ["Ga", 0.6667, 0.8333, 0.3527], ["Ga", 0.5, 0.0, 0.3527], ["Ga", 0.6667, 0.3333, 0.3527], ["Ga", 0.8333, 0.6667, 0.3527], ["Ga", 0.8333, 0.1667, 0.3527], ["N", 0.1667, 0.6667, 0.3399], ["N", 0.3333, 1.0, 0.3399], ["N", 0.1667, 0.1667, 0.3399], ["N", 0.3333, 0.5, 0.3399], ["N", 0.5, 0.8333, 0.3399], ["N", 0.5, 0.3333, 0.3399], ["N", 0.6667, 0.6667, 0.3399], ["N", 0.8333, 1.0, 0.3399], ["N", 0.6667, 0.1667, 0.3399], ["N", 0.8333, 0.5, 0.3399], ["N", 0.0, 0.8333, 0.3399], ["N", 1.0, 0.3333, 0.3399], ["H", 0.3333, 1.0, 0.3195], ["H", 0.1667, 0.1667, 0.3195], ["H", 0.3333, 0.5, 0.3195], ["H", 0.5, 0.8333, 0.3195], ["H", 0.6667, 0.6667, 0.3195], ["H", 0.6667, 0.1667, 0.3195], ["H", 0.8333, 0.5, 0.3195], ["H", 0.0, 0.8333, 0.3195], ["H", 1.0, 0.3333, 0.3195], ["Ga", 0.9954, 0.5016, 0.9981], ["Ga", 0.1646, 0.8303, 0.0009], ["Ga", 0.9777, 0.9806, 0.0002], ["Ga", 0.1706, 0.3433, 0.9982], ["Ga", 0.3235, 0.636, 0.9998], ["Ga", 0.3308, 0.1652, 0.9979], ["Ga", 0.5129, 0.5, 0.0008], ["Ga", 0.6844, 0.8271, 0.0008], ["Ga", 0.4967, 0.9818, 0.9988], ["Ga", 0.665, 0.3297, 0.9981], ["Ga", 0.8361, 0.6889, 0.0025], ["Ga", 0.8284, 0.1578, 0.9986], ["N", 0.169, 0.6617, 0.0118], ["N", 0.3358, 0.9977, 0.0113], ["N", 0.1567, 0.1612, 0.0092], ["N", 0.3416, 0.4886, 0.0151], ["N", 0.4992, 0.8144, 0.0102], ["N", 0.4986, 0.3262, 0.0123], ["N", 0.6644, 0.6611, 0.0166], ["N", 0.8293, 0.0017, 0.0154], ["N", 0.6614, 0.1589, 0.0111], ["N", 0.8301, 0.5066, 0.0111], ["N", 0.0085, 0.8367, 0.016], ["N", 0.9948, 0.3324, 0.0112], ["Ga", 0.1669, 0.6659, 0.0514], ["Ga", 0.3341, 0.0006, 0.0509], ["Ga", 0.1649, 0.166, 0.0501], ["Ga", 0.3348, 0.4988, 0.0528], ["Ga", 0.5004, 0.8304, 0.0507], ["Ga", 0.4998, 0.3324, 0.0512], ["Ga", 0.6657, 0.6657, 0.0538], ["Ga", 0.8332, 0.001, 0.0529], ["Ga", 0.6662, 0.1657, 0.0507], ["Ga", 0.8324, 0.501, 0.0508], ["Ga", 0.0011, 0.834, 0.0534], ["Ga", 0.999, 0.3328, 0.0506], ["N", 0.0, 0.5, 0.0646], ["N", 0.1667, 0.8333, 0.0646], ["N", 0.0, 0.0, 0.0646], ["N", 0.1667, 0.3333, 0.0646], ["N", 0.3333, 0.6667, 0.0646], ["N", 0.3333, 0.1667, 0.0646], ["N", 0.5, 0.5, 0.0646], ["N", 0.6667, 0.8333, 0.0646], ["N", 0.5, 0.0, 0.0646], ["N", 0.6667, 0.3333, 0.0646], ["N", 0.8333, 0.6667, 0.0646], ["N", 0.8333, 0.1667, 0.0646], ["Ga", 0.0, 0.5, 0.1037], ["Ga", 0.1667, 0.8333, 0.1037], ["Ga", 0.0, 0.0, 0.1037], ["Ga", 0.1667, 0.3333, 0.1037], ["Ga", 0.3333, 0.6667, 0.1037], ["Ga", 0.3333, 0.1667, 0.1037], ["Ga", 0.5, 0.5, 0.1037], ["Ga", 0.6667, 0.8333, 0.1037], ["Ga", 0.5, 0.0, 0.1037], ["Ga", 0.6667, 0.3333, 0.1037], ["Ga", 0.8333, 0.6667, 0.1037], ["Ga", 0.8333, 0.1667, 0.1037], ["N", 0.1667, 0.6667, 0.1165], ["N", 0.3333, 1.0, 0.1165], ["N", 0.1667, 0.1667, 0.1165], ["N", 0.3333, 0.5, 0.1165], ["N", 0.5, 0.8333, 0.1165], ["N", 0.5, 0.3333, 0.1165], ["N", 0.6667, 0.6667, 0.1165], ["N", 0.8333, 1.0, 0.1165], ["N", 0.6667, 0.1667, 0.1165], ["N", 0.8333, 0.5, 0.1165], ["N", 0.0, 0.8333, 0.1165], ["N", 1.0, 0.3333, 0.1165], ["Ga", 0.1667, 0.6667, 0.1555], ["Ga", 0.3333, 1.0, 0.1555], ["Ga", 0.1667, 0.1667, 0.1555], ["Ga", 0.3333, 0.5, 0.1555], ["Ga", 0.5, 0.8333, 0.1555], ["Ga", 0.5, 0.3333, 0.1555], ["Ga", 0.6667, 0.6667, 0.1555], ["Ga", 0.8333, 1.0, 0.1555], ["Ga", 0.6667, 0.1667, 0.1555], ["Ga", 0.8333, 0.5, 0.1555], ["Ga", 0.0, 0.8333, 0.1555], ["Ga", 1.0, 0.3333, 0.1555], ["N", 0.0, 0.5, 0.1683], ["N", 0.1667, 0.8333, 0.1683], ["N", 0.0, 0.0, 0.1683], ["N", 0.1667, 0.3333, 0.1683], ["N", 0.3333, 0.6667, 0.1683], ["N", 0.3333, 0.1667, 0.1683], ["N", 0.5, 0.5, 0.1683], ["N", 0.6667, 0.8333, 0.1683], ["N", 0.5, 0.0, 0.1683], ["N", 0.6667, 0.3333, 0.1683], ["N", 0.8333, 0.6667, 0.1683], ["N", 0.8333, 0.1667, 0.1683], ["Ga", 0.0, 0.5, 0.2073], ["Ga", 0.1667, 0.8333, 0.2073], ["Ga", 0.0, 0.0, 0.2073], ["Ga", 0.1667, 0.3333, 0.2073], ["Ga", 0.3333, 0.6667, 0.2073], ["Ga", 0.3333, 0.1667, 0.2073], ["Ga", 0.5, 0.5, 0.2073], ["Ga", 0.6667, 0.8333, 0.2073], ["Ga", 0.5, 0.0, 0.2073], ["Ga", 0.6667, 0.3333, 0.2073], ["Ga", 0.8333, 0.6667, 0.2073], ["Ga", 0.8333, 0.1667, 0.2073], ["N", 0.1667, 0.6667, 0.2201], ["N", 0.3333, 1.0, 0.2201], ["N", 0.1667, 0.1667, 0.2201], ["N", 0.3333, 0.5, 0.2201], ["N", 0.5, 0.8333, 0.2201], ["N", 0.5, 0.3333, 0.2201], ["N", 0.6667, 0.6667, 0.2201], ["N", 0.8333, 1.0, 0.2201], ["N", 0.6667, 0.1667, 0.2201], ["N", 0.8333, 0.5, 0.2201], ["N", 0.0, 0.8333, 0.2201], ["N", 1.0, 0.3333, 0.2201], ["H", 0.3333, 1.0, 0.2405], ["H", 0.1667, 0.1667, 0.2405], ["H", 0.3333, 0.5, 0.2405], ["H", 0.5, 0.8333, 0.2405], ["H", 0.6667, 0.6667, 0.2405], ["H", 0.6667, 0.1667, 0.2405], ["H", 0.8333, 0.5, 0.2405], ["H", 0.0, 0.8333, 0.2405], ["H", 1.0, 0.3333, 0.2405], ["O", 0.7129, 0.483, 0.6954], ["La", 0.882, 0.0588, 0.6898], ["La", 0.3733, 0.4293, 0.9387], ["O", 0.2827, 0.9498, 0.9197], ["La", 0.3679, 0.3451, 0.6228], ["La", 0.9543, 0.6412, 0.809], ["N", 0.8331, 0.8296, 0.9744], ["La", 0.8768, 0.8091, 0.8714], ["O", 0.7114, 0.2811, 0.8548], ["O", 0.3689, 0.6539, 0.7138], ["O", 0.1353, 0.1813, 0.7027], ["La", 0.493, 0.2922, 0.6844], ["O", 0.5667, 0.5323, 0.9647], ["O", 0.0362, 0.0659, 0.85], ["O", 0.1734, 0.4575, 0.8568], ["O", 0.9935, 0.0461, 0.5973], ["O", 0.5566, 0.4758, 0.5957], ["O", 0.5736, 0.3074, 0.6404], ["O", 0.1033, 0.5463, 0.9115], ["N", 0.4961, 0.7348, 0.5894], ["La", 0.7693, 0.4941, 0.6158], ["O", 0.91, 0.2715, 0.8042], ["O", 0.2001, 0.0209, 0.7471], ["La", 0.9519, 0.9123, 0.7546], ["O", 0.8935, 0.653, 0.6523], ["N", 0.2047, 0.8424, 0.6019], ["O", 0.183, 0.6215, 0.6671], ["La", 0.6241, 0.4211, 0.8696], ["O", 0.4773, 0.302, 0.7324], ["La", 0.502, 0.1266, 0.9383], ["O", 0.85, 0.9188, 0.6509], ["O", 0.332, 0.1768, 0.9606], ["La", 0.7146, 0.4631, 0.7463], ["N", 0.172, 0.6419, 0.7936], ["O", 0.9765, 0.5133, 0.9616], ["O", 0.3557, 0.386, 0.7941], ["O", 0.6761, 0.6772, 0.7576], ["N", 0.0435, 0.135, 0.777], ["La", 0.1961, 0.0591, 0.8068], ["La", 0.2151, 0.4285, 0.6923], ["La", 0.0284, 0.897, 0.6237], ["O", 0.4128, 0.419, 0.887], ["N", 0.7471, 0.1106, 0.5994], ["La", 0.8879, 0.0481, 0.8146], ["O", 0.6692, 0.3302, 0.9613], ["O", 0.9594, 0.551, 0.7279], ["O", 0.4814, 0.9374, 0.962], ["O", 0.7628, 0.4704, 0.9041], ["O", 0.829, 0.1257, 0.9622], ["O", 0.9214, 0.8589, 0.7042], ["La", 0.6559, 0.8907, 0.6201], ["O", 0.3476, 0.1733, 0.5943], ["O", 0.6194, 0.0471, 0.9114], ["La", 0.15, 0.2619, 0.8792], ["O", 0.9609, 0.2968, 0.6706], ["La", 0.4061, 0.8241, 0.6827], ["La", 0.5806, 0.5764, 0.8028], ["N", 0.7189, 0.4715, 0.7961], ["La", 0.4432, 0.0745, 0.7501], ["La", 0.4103, 0.8447, 0.8065], ["O", 0.4461, 0.6855, 0.9205], ["La", 0.7456, 0.7028, 0.6779], ["La", 0.1725, 0.9962, 0.6953], ["La", 0.1133, 0.9834, 0.9385], ["La", 0.9176, 0.2468, 0.7566], ["O", 0.398, 0.012, 0.7027], ["O", 0.9267, 0.8033, 0.9133], ["La", 0.9374, 0.5083, 0.6828], ["O", 0.6371, 0.8554, 0.6891], ["N", 0.9775, 0.4732, 0.6038], ["La", 0.9654, 0.2606, 0.6193], ["O", 0.4421, 0.8514, 0.7604], ["O", 0.1429, 0.2254, 0.9236], ["La", 0.4652, 0.645, 0.8728], ["O", 0.9344, 0.25, 0.8902], ["O", 0.8098, 0.0178, 0.7356], ["N", 0.2221, 0.4655, 0.9664], ["O", 0.4478, 0.8644, 0.6383], ["La", 0.7215, 0.0838, 0.8725], ["O", 0.1934, 0.3728, 0.5991], ["La", 0.5893, 0.7996, 0.7362], ["La", 0.8089, 0.5702, 0.945], ["La", 0.258, 0.2769, 0.752], ["La", 0.9746, 0.4756, 0.8754], ["La", 0.6709, 0.2367, 0.8078], ["O", 0.647, 0.623, 0.8517], ["La", 0.6545, 0.8836, 0.9344], ["O", 0.8463, 0.7097, 0.5968], ["O", 0.6574, 0.0013, 0.8235], ["O", 0.4053, 0.4329, 0.6692], ["La", 0.2244, 0.6599, 0.6179], ["La", 0.4131, 0.0561, 0.6233], ["O", 0.4245, 0.6509, 0.8243], ["La", 0.1919, 0.4545, 0.8109], ["O", 0.9282, 0.6383, 0.8543], ["O", 0.6967, 0.861, 0.8861], ["N", 0.2545, 0.0696, 0.6518], ["N", 0.146, 0.4082, 0.7405], ["La", 0.9913, 0.3252, 0.9399], ["N", 0.4044, 0.0607, 0.799], ["O", 0.1267, 0.8175, 0.965], ["La", 0.1909, 0.6373, 0.747], ["N", 0.9745, 0.8598, 0.8003], ["O", 0.6905, 0.2412, 0.7578], ["La", 0.2438, 0.728, 0.9385]]}, "definitions": "The barrier for holes is the channel's valence edge less the insulator's, and that for electrons is the insulator's conduction edge less the channel's. By our own rule, the glass's valence edge passes over one filled level for every 20 anions, which in oxides usually puts it 0.2 to 0.7 eV under the highest, and with nitrogen can put it further. Its conduction edge passes over up to as many empty levels that are spread over fewer than ten atoms.", "run_times": ["r²SCAN and HSE06 on the channel's crystal (4 atoms): 11 s on 16 vCPUs (Intel Xeon).", "melt, quench and vibrations of the glass with PET-MAD, 6 runs (92 atoms): 1,346 to 2,414 s each on 4 vCPUs (AMD EPYC).", "r²SCAN relaxation of the glass in the DFT code, 6 runs (92 atoms): 142 to 926 s each on 16 vCPUs (AMD EPYC, Intel Xeon).", "levels of the glass in the DFT code, once with HSE06 and twice with dielectric-dependent PBE0, 6 runs (92 atoms): 283 to 610 s each on 16 vCPUs (AMD EPYC, Intel Xeon).", "melt and quench of the insulator on the channel with PET-MAD, 10 runs (273 atoms): 630 to 2,252 s each on 16 vCPUs (AMD EPYC, Intel Xeon).", "r²SCAN relaxation of the stack in the DFT code, 10 runs (363 atoms): 687 to 2,094 s each on 16 vCPUs (AMD EPYC, Intel Xeon)."]}